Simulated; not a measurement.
{"formula": "BaMgWF7", "space_group": "P2_1/c", "property": "band gap", "method": {"name": "HSE06, without phonons or spin–orbit coupling", "program": "dft", "known_error": "In our one test on a magnet of a 4d or 5d metal HSE06's gap was about 2 eV wider than the measured one, and in 44 magnetic insulators of 3d metals it missed by 0.7 eV on average."}, "notes": ["Excitations within a partly filled d shell can absorb light far below this gap.", "Spin–orbit coupling, which is left out, may change this gap.", "An atomic sphere holds only a third to three quarters of a 4d or 5d ion's spin.", "Coordinates of k are in the reciprocal axes of the conventional cell.", "The remaining notes are on the crystal's structure and ground state.", "The gap in r²SCAN+U may be too narrow, but a U on Mo or W can also open a gap in a crystal that is really a metal.", "The magnetic orders were compared without spin–orbit coupling, which is strong on W, and can change which is lowest.", "r²SCAN+U can choose the wrong magnetic order, or give one to a crystal that really has none."], "caution": "The crystal's structure or ground state is in some doubt; see the notes after the results.", "structure": {"cell": {"a": 5.593, "b": 10.131, "c": 9.777, "beta": 92.45}, "sites": [["Ba", "4e", 0.2361, 0.1729, 0.0042], ["Mg", "4e", 0.1844, 0.6098, 0.8084], ["W", "4e", 0.3052, 0.6107, 0.1822], ["F", "4e", 0.0099, 0.7184, 0.2467], ["F", "4e", 0.1002, 0.5397, 0.6316], ["F", "4e", 0.1308, 0.0623, 0.6226], ["F", "4e", 0.2391, 0.6989, 0.9898], ["F", "4e", 0.3683, 0.0408, 0.3762], ["F", "4e", 0.3953, 0.5408, 0.3737], ["F", "4e", 0.4711, 0.7139, 0.7455]], "relaxed_in": "r²SCAN+U (U = 3 eV on W)", "starting_structure": "a calculated one from the Alexandria database"}, "values": {"band_gap_eV": 3.96, "gap_type": "direct", "valence_top_at": "Γ", "conduction_bottom_at": "Γ", "least_direct_gap_eV": 3.96, "band_gap_with_spin_orbit_eV": null, "sizes_of_the_largest_moments_within_atomic_spheres_μB": {"W": 1.46}}, "ground_state": {"method": "r²SCAN+U", "program": "dft", "energy_above_hull_meV_per_atom": 42, "band_gap_eV": 4.23, "band_gap_with_spin_orbit_eV": 4.11, "magnetic_order": "antiferromagnetic", "kind_of_order_is_decided_in_this_method": false}, "notes_on_the_results": {"notes": ["The valence bands are as high at the zone-boundary point k = (0.5, 0, −0.5), to within 0.01 eV.", "HSE06 with spin–orbit coupling isn't set up here for magnets. The change that the coupling makes in r²SCAN+U would leave a gap of 3.84 eV, but what it does to this partly filled shell there needn't hold in HSE06.", "The remaining notes are on the crystal's structure and ground state.", "The lowest calculated mixture of competing phases rests on the fitted energy of W, with which that metal's compounds are usually off by 0.1 eV for each of its atoms, and seldom by over 0.3. Alloys and other metal-rich compounds of W are left out in r²SCAN+U, and one of them might lower the mixture.", "The magnetic order is undecided, since the lowest states are too close to rank with confidence.", "The gap depends on the order: in r²SCAN+U and on the same k-points, another state, with a net moment of 1.5 μB per formula unit, has a gap that is 0.16 eV narrower.", "The ground state's band edges weren't searched for again with spin–orbit coupling, so its gap with that may be too wide."]}, "run_times": {"this_property": ["HSE06 single point with band energies (40 atoms, 12 k-points, bands at 6 k-points, spin-polarised): 65 s on 32 vCPUs (AMD EPYC).", "PBEsol+U single point (40 atoms, 4 k-points, spin-polarised): 23 s on 4 vCPUs (Intel Xeon).", "HSE06 single point (40 atoms, 12 k-points, spin-polarised): 83 s on 16 vCPUs (AMD EPYC).", "Together these used 58 vCPU-minutes."]}}